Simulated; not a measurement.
{"formula": "MgV2O6", "space_group": "C2/c", "property": "phonon spectrum", "method": {"name": "harmonic phonons by finite displacements in r²SCAN", "program": "The DFT code for the forces and phonopy 4.13 for the interpolation, with our own scripts for the force constants and sums", "known_error": "In our tests of r²SCAN on insulators without moments, the highest optical frequency at Γ, without any longitudinal shift, was typically 1.3% from the measured one (91 crystals) and the entropy at 298 K 1.2% (62), with nine in ten within about 6 and 4%, but one soft polar mode was 30% too low."}, "notes": ["The force constants are from frozen waves at 6 distinct wavevectors, on a superlattice that is at least 11 Å across.", "The LO–TO splitting is from Born charges and ε∞ found by perturbation theory with r²SCAN.", "The optical frequencies at Γ are without the shift of the longitudinal modes.", "The sums over the modes are given whether or not the crystal survives to each temperature, and leave out anharmonicity and thermal expansion.", "An instability between the calculated wavevectors could be missed, as could a weak one to a uniform strain.", "The Debye temperature is that of a Debye spectrum with the same mean frequency, and can lie far from the usual one, which rests on the sound waves.", "Wavevectors q are in the reciprocal axes of the conventional cell.", "The remaining notes are on the crystal's structure and ground state.", "In our tests on thirteen oxides of pentavalent V, the gap in r²SCAN was from 13% narrower than the measured one to 30% wider, and more often wider."], "caution": "Some of these results are doubtful; see the notes after them.", "values": {"has_imaginary_modes": false, "highest_frequency_cm-1": 1054, "optical_frequencies_at_gamma_cm-1": [74, 88, 92, 123, 128, 136, 170, 181, 188, 192, 196, 206, 223, 224, 229, 244, 247, 273, 289, 295, 299, 302, 318, 322, 325, 343, 347, 350, 365, 372, 379, 385, 389, 390, 420, 503, 547, 598, 600, 666, 673, 811, 849, 863, 910, 923, 935, 969, 971, 984, 994], "highest_longitudinal_frequency_at_gamma_cm-1": 1053, "frequencies_at_zone_boundary_cm-1": {"q = (1, 0, 0)": [31, 53, 87, 91, 94, 111, 121, 146, 169, 171, 185, 188, 203, 205, 219, 220, 234, 239, 240, 241, 267, 289, 296, 305, 310, 310, 316, 319, 328, 340, 341, 368, 378, 379, 397, 401, 409, 411, 546, 548, 593, 606, 666, 672, 827, 852, 858, 891, 951, 960, 961, 965, 980, 1051], "q = (1/2, 1/2, 1/2)": [41, 74, 78, 100, 107, 131, 135, 139, 172, 182, 184, 191, 208, 210, 219, 224, 229, 235, 237, 250, 267, 271, 286, 291, 295, 307, 319, 320, 327, 342, 346, 360, 364, 383, 385, 398, 409, 412, 541, 541, 572, 572, 781, 803, 833, 836, 885, 919, 927, 946, 978, 983, 992, 1008], "q = (1/2, 1/2, 0)": [56, 66, 70, 74, 78, 109, 116, 118, 148, 172, 179, 182, 194, 196, 217, 238, 241, 244, 246, 251, 263, 284, 288, 298, 313, 314, 319, 322, 325, 330, 357, 359, 378, 379, 386, 402, 407, 433, 516, 543, 597, 602, 666, 672, 822, 851, 896, 915, 928, 952, 962, 972, 1001, 1036], "q = (1, 0, 1/2)": [67, 67, 103, 103, 127, 127, 155, 155, 181, 181, 190, 190, 201, 201, 218, 218, 228, 228, 249, 249, 276, 276, 280, 280, 291, 291, 321, 321, 334, 334, 346, 346, 379, 379, 403, 403, 406, 406, 540, 540, 573, 573, 803, 803, 823, 823, 890, 890, 942, 942, 968, 968, 1014, 1014], "q = (0, 0, 1/2)": [77, 77, 90, 90, 105, 105, 126, 126, 161, 161, 189, 189, 203, 203, 217, 217, 222, 222, 249, 249, 264, 264, 291, 291, 305, 305, 327, 327, 345, 345, 357, 357, 375, 375, 383, 383, 411, 411, 544, 544, 566, 566, 778, 778, 855, 855, 916, 916, 939, 939, 975, 975, 990, 990]}, "dispersion_cm-1": {"(ζ, 0, 0)": {"ζ = 0": [0, 0, 0, 74, 88, 92, 123, 128, 136, 170, 183, 187, 192, 196, 206, 223, 224, 235, 244, 247, 273, 289, 295, 299, 302, 318, 325, 338, 343, 347, 350, 372, 379, 381, 389, 390, 420, 423, 511, 547, 598, 600, 666, 673, 811, 849, 910, 923, 935, 955, 969, 971, 984, 1013], "ζ = 1/2*": [40, 56, 70, 73, 91, 102, 117, 125, 135, 173, 183, 191, 197, 203, 203, 226, 240, 242, 245, 251, 264, 286, 293, 302, 304, 308, 310, 324, 340, 344, 360, 365, 378, 386, 400, 402, 402, 412, 527, 548, 595, 604, 666, 672, 819, 853, 887, 906, 945, 961, 963, 967, 977, 1037], "ζ = 1": [31, 53, 87, 91, 94, 111, 121, 146, 169, 171, 185, 188, 203, 205, 219, 220, 234, 239, 240, 241, 267, 289, 296, 305, 310, 310, 316, 319, 328, 340, 341, 368, 378, 379, 397, 401, 409, 411, 546, 548, 593, 606, 666, 672, 827, 852, 858, 891, 951, 960, 961, 965, 980, 1051]}, "(0, ζ, 0)": {"ζ = 0": [0, 0, 0, 74, 87, 92, 123, 135, 136, 170, 181, 187, 192, 196, 206, 223, 225, 229, 245, 247, 273, 289, 295, 299, 302, 318, 322, 339, 347, 350, 359, 365, 372, 379, 385, 389, 390, 446, 503, 547, 598, 600, 666, 673, 834, 849, 863, 910, 935, 949, 969, 984, 994, 1053], "ζ = 1/2*": [33, 65, 75, 75, 89, 106, 120, 142, 152, 167, 173, 192, 194, 197, 207, 217, 235, 240, 247, 261, 265, 288, 298, 304, 306, 310, 316, 321, 337, 338, 346, 358, 377, 378, 394, 401, 403, 428, 520, 546, 597, 602, 666, 672, 829, 850, 862, 921, 935, 952, 963, 978, 984, 1054], "ζ = 1": [31, 53, 87, 91, 94, 111, 121, 146, 169, 171, 185, 188, 203, 205, 219, 220, 234, 239, 240, 241, 267, 289, 296, 305, 310, 310, 316, 319, 328, 340, 341, 368, 378, 379, 397, 401, 409, 411, 546, 548, 593, 606, 666, 672, 827, 852, 858, 891, 951, 960, 961, 965, 980, 1051]}, "(0, 0, ζ)": {"ζ = 0": [0, 0, 0, 74, 90, 92, 123, 128, 136, 170, 181, 187, 192, 196, 208, 223, 224, 233, 244, 247, 273, 289, 295, 300, 302, 318, 325, 340, 343, 347, 350, 370, 372, 379, 386, 389, 390, 420, 504, 547, 598, 600, 673, 811, 844, 849, 910, 923, 935, 969, 970, 971, 984, 994], "ζ = 1/4*": [26, 49, 80, 82, 113, 113, 127, 134, 140, 156, 167, 186, 196, 198, 206, 226, 232, 232, 235, 249, 262, 288, 289, 296, 314, 319, 325, 326, 341, 344, 360, 364, 374, 374, 377, 387, 402, 417, 514, 548, 578, 592, 721, 799, 845, 858, 912, 924, 932, 954, 972, 978, 982, 994], "ζ = 1/2": [77, 77, 90, 90, 105, 105, 126, 126, 161, 161, 189, 189, 203, 203, 217, 217, 222, 222, 249, 249, 264, 264, 291, 291, 305, 305, 327, 327, 345, 345, 357, 357, 375, 375, 383, 383, 411, 411, 544, 544, 566, 566, 778, 778, 855, 855, 916, 916, 939, 939, 975, 975, 990, 990]}}, "density_of_states": {"bin_width_cm-1": 100, "percent_of_modes": [8, 16, 20, 21, 5, 7, 2, 3, 6, 11, 2]}, "mean_frequency_cm-1": 415, "mean_frequency_by_element_cm-1": {"Mg": 287, "V": 408, "O": 439}, "debye_temperature_of_the_mean_frequency_K": 797, "widest_gap_cm-1": 60, "branch_groups": [{"branches": 38, "range_cm-1": [0, 446], "kinetic_energy_percent": {"O": 65, "V": 19, "Mg": 16}}, {"branches": 4, "range_cm-1": [503, 606], "kinetic_energy_percent": {"O": 50, "V": 49}}, {"branches": 12, "range_cm-1": [666, 1054], "kinetic_energy_percent": {"O": 77, "V": 22}}], "zero_point_energy_meV_per_atom": 77.2, "vibrational_free_energy_meV_per_atom": {"50 K": 77, "100 K": 75, "200 K": 67, "298 K": 51, "600 K": -32, "1000 K": -195}, "vibrational_entropy_J_per_K_mol_atoms": {"50 K": 1.4, "100 K": 4.7, "200 K": 12.3, "298 K": 18.7, "600 K": 33.0, "1000 K": 44.8}, "isochoric_heat_capacity_J_per_K_mol_atoms": {"50 K": 2.7, "100 K": 7.6, "200 K": 14.3, "298 K": 17.8, "600 K": 22.4, "1000 K": 23.9}, "isochoric_specific_heat_at_298_K_J_per_g_K": 0.723, "mean_on_site_force_constant_N_per_m": {"Mg": 132, "V": 780, "O": 265}, "rms_displacement_along_one_axis_at_298_K_Å": null, "rms_displacement_along_one_axis_at_0_K_Å": null, "rms_displacement_by_axis_at_298_K_Å": null}, "measured": ["Measured on Mg(VO3)2 (C2/m): heat capacity 39.47 cal/(mol K) (298 K).", "Measured on MgV2O6 (C2/m): heat capacity 156.35 J/(mol K) (298 K).", "Measured on MgV2O6 (C2/m): heat capacity 165.5 J/(mol K) (295.95 K).", "Measured on MgV2O6 (monoclinic brannerite-type, C2/m): highest zone-centre phonon 922 cm⁻¹ (powder, 300 K, Raman).", "Measured on MgV2O6 (C2/m): highest zone-centre phonon 925 cm⁻¹ (powder, Raman).", "Measured on MgV2O6 (C2/m): standard entropy 160.67 J/(mol K) (298 K).", "Measured on MgV2O6 (C2/m): standard entropy 160.7 J/(mol K) (298 K)."], "structure": {"cell": {"a": 10.004, "b": 8.972, "c": 5.789, "beta": 110.86}, "sites": [["Mg", "4e", 0, 0.0859, 0.25], ["V", "8f", 0.2037, 0.4102, 0.2461], ["O", "8f", 0.117, 0.0781, 0.6381], ["O", "8f", 0.1387, 0.4915, 0.9492], ["O", "8f", 0.1484, 0.2371, 0.2272]], "relaxed_in": "r²SCAN", "starting_structure": "a guess, made by putting other elements into another crystal's structure, and relaxing or resizing it with learned potentials"}, "ground_state": {"method": "r²SCAN", "program": "dft", "energy_above_hull_meV_per_atom": 0, "magnetic_order": "none"}, "notes_on_the_results": {"notes": ["No mode is imaginary at the wavevectors that were calculated. Between them the interpolation dips to 10i cm⁻¹ in a few modes, which is probably its own error. Calculated directly at q = (0, 0, 1/8), where it gave 5i, the lowest mode is 24 cm⁻¹.", "The zone's boundary is listed only where a wave doubles the cell. The softest mode there has 56% of its kinetic energy on O and 44% on V. O moves furthest.", "The displacements are unsettled and may be far off, and the sums at 50 to 200 K are less sure than the rest, since they rest on the longest waves, which the interpolation makes too soft.", "The dispersion's lines are in the reciprocal axes of the conventional cell, and run from Γ up to the wave that doubles the primitive cell. A point with * is interpolated, which is least sure for the lowest branches, and can make a real mode imaginary. At ζ = 0 the longitudinal modes have their shift for that direction. Here the interpolation may well make the lowest modes too soft."]}, "run_times": {"this_property": ["r²SCAN single point, 30 runs (18 atoms): from 25 s to 33 s (both of those: 64 k-points) on 4 vCPUs (AMD EPYC), summing to 14 min.", "r²SCAN single point, 110 runs: from 15 s (36 atoms, 32 k-points) to 2.9 min (144 atoms, 15 k-points) on 16 vCPUs (AMD EPYC), summing to 64 min.", "r²SCAN DFPT permittivity and Born charges with their ground state (18 atoms, 36 k-points, further k-points of its own for the field's response): 11 s on 16 vCPUs (AMD EPYC).", "phonopy, phonon spectrum and thermal properties from given force constants (18 atoms): 6 s on 4 vCPUs (AMD EPYC).", "phonopy, phonon density of states from given force constants (18 atoms): 5 s on 4 vCPUs (Intel Xeon).", "phonopy, phonon dispersion from given force constants (18 atoms): 2 s on 4 vCPUs (Intel Xeon).", "Together these used 18 vCPU-hours."]}}